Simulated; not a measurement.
{"formula": "InI", "space_group": "Cmcm", "property": "Seebeck coefficient against doping and temperature", "of": {"carriers": "electrons"}, "method": {"name": "Boltzmann equation at a constant relaxation time, on r²SCAN's bands with spin–orbit coupling and without rVV10", "program": "The DFT code and BoltzTraP2 26.3.1", "known_error": "In our only tests with gaps over 1 eV in r²SCAN, on three oxides and TiCoSb, whose gaps reach 2.2 eV, it fell short of all 14 measured coefficients, typically by a third."}, "notes": ["Each mass is that of one parabolic band with as many electrons and the same conductivity or Seebeck coefficient.", "The values without an axis are for grains of all orientations side by side.", "While one sign of carrier conducts, the coefficient depends on how the relaxation time changes with energy, and not on its length. The second set of values has scattering in proportion to the density of states, which in doped crystals missed measurements by more, nearly always falling short, and sometimes had the wrong sign.", "Doping only moves the Fermi level in the static crystal's bands, which is crude at 10²¹ per cm³. Phonon drag and polarons are left out, and whether the crystal can be so doped or so heated isn't calculated.", "The remaining notes are on the crystal's structure and ground state.", "The gap of a halide in r²SCAN+rVV10 is typically 25 to 35% too narrow, by our tests."], "caution": "The crystal's structure or ground state is in some doubt; see the notes after the results.", "values": {"net_doping_per_cm3": [1e+18, 1e+19, 1e+20, 1e+21], "seebeck_coefficient_microvolt_per_K": {"300 K": [-380, -192, -60, -42], "600 K": [-476, -282, -123, -78], "900 K": [-551, -356, -189, -108]}, "seebeck_coefficient_with_scattering_by_density_of_states_microvolt_per_K": {"300 K": [-332, -148, -28, -8], "600 K": [-417, -223, -59, -5], "900 K": [-469, -273, -94, -6]}, "seebeck_coefficient_by_axis_microvolt_per_K": {"a": {"300 K": [-380, -192, -61, -32], "600 K": [-476, -282, -121, -64], "900 K": [-546, -351, -180, -93]}, "b": {"300 K": [-386, -197, -63, -59], "600 K": [-490, -297, -148, -104], "900 K": [-594, -400, -242, -137]}, "c": {"300 K": [-378, -190, -57, -34], "600 K": [-471, -276, -114, -64], "900 K": [-537, -342, -170, -90]}}, "conductivity_over_relaxation_time_1e18_per_ohm_m_s": {"300 K": [0.11, 1.1, 9.7, 69], "600 K": [0.1, 1.0, 9.2, 67], "900 K": [0.094, 0.93, 8.5, 64]}, "conductivity_over_relaxation_time_by_axis_1e18_per_ohm_m_s": {"a": {"300 K": [0.12, 1.2, 10, 62], "600 K": [0.11, 1.1, 10, 61], "900 K": [0.1, 0.99, 9.0, 58]}, "b": {"300 K": [0.053, 0.53, 5.0, 73], "600 K": [0.052, 0.52, 5.0, 72], "900 K": [0.053, 0.53, 5.4, 69]}, "c": {"300 K": [0.17, 1.6, 14, 70], "600 K": [0.15, 1.5, 13, 69], "900 K": [0.13, 1.3, 11, 65]}}, "undoped_seebeck_coefficient_microvolt_per_K": {"600 K": -27, "900 K": -38}, "undoped_seebeck_coefficient_with_scattering_by_density_of_states_microvolt_per_K": {"600 K": -305, "900 K": -248}, "undoped_seebeck_coefficient_by_axis_microvolt_per_K": {"a": {"600 K": -382, "900 K": -265}, "b": {"600 K": -307, "900 K": -335}, "c": {"600 K": 210, "900 K": 153}}, "undoped_conductivity_over_relaxation_time_1e18_per_ohm_m_s": {"600 K": 3.7e-05, "900 K": 0.0037}, "undoped_conductivity_over_relaxation_time_by_axis_1e18_per_ohm_m_s": {"a": {"600 K": 3.1e-05, "900 K": 0.0031}, "b": {"600 K": 1.5e-05, "900 K": 0.0016}, "c": {"600 K": 6.5e-05, "900 K": 0.0062}}, "undoped_carriers_of_each_sign_per_cm3": {"600 K": 190000000000000.0, "900 K": 2.1e+16}, "fermi_level_above_the_conduction_band_bottom_eV": {"300 K": [-0.05, 0.02, 0.17, 0.48], "600 K": [-0.16, -0.03, 0.15, 0.47], "900 K": [-0.29, -0.11, 0.11, 0.44]}, "conductivity_mass_in_electron_masses": {"300 K": [0.25, 0.25, 0.29, 0.41], "600 K": [0.27, 0.27, 0.31, 0.42], "900 K": [0.3, 0.3, 0.33, 0.44]}, "seebeck_mass_in_electron_masses": {"300 K": [0.41, 0.41, 0.44, 1.4], "600 K": [0.44, 0.44, 0.5, 1.4], "900 K": [0.52, 0.53, 0.63, 1.3]}, "highest_power_factor_over_relaxation_time_1e10_W_per_m_K2_s": {"300 K": 12, "600 K": 41, "900 K": 75}, "doping_at_that_power_factor_per_cm3": {"300 K": 1e+21, "600 K": 1e+21, "900 K": 1e+21}, "seebeck_coefficient_at_that_power_factor_microvolt_per_K": {"300 K": -42, "600 K": -78, "900 K": -108}, "with_a_coefficient_of_at_least_100_microvolt_per_K": {"highest_power_factor_over_relaxation_time_1e10_W_per_m_K2_s": {"300 K": 4.5, "600 K": 16}, "doping_at_that_power_factor_per_cm3": {"300 K": 2e+19, "600 K": 2e+20}, "seebeck_coefficient_at_that_power_factor_microvolt_per_K": {"300 K": -135, "600 K": -101}}, "gap_of_these_bands_eV": 1.22}, "structure": {"cell": {"a": 4.83, "b": 12.651, "c": 4.713}, "sites": [["In", "4c", 0, 0.0995, 0.25], ["I", "4c", 0, 0.353, 0.25]], "relaxed_in": "r²SCAN+rVV10", "starting_structure": "a measured one from the Crystallography Open Database"}, "ground_state": {"method": "r²SCAN+rVV10", "program": "dft", "energy_above_hull_meV_per_atom": 0, "magnetic_order": "none"}, "notes_on_the_results": {"notes": ["The bands have a gap of 1.22 eV, against a gap of 1.27 eV without spin–orbit coupling.", "Within 0.3 eV of their bottom, the conduction bands have minima at a point near k = (0, 1, 0.31) (2 valleys). Here k is in the reciprocal axes of the conventional cell. Valleys with a barrier of under 15 meV between them count as one. Where two bands cross, the interpolation can make the crossing look like a valley.", "The sums count the calculated bands' states within 1.2 eV of the band edges, with BoltzTraP2's limit on the Fermi function's argument (fd._FD_XMAX) set to 60. For the second set, our script finds the mean squared velocity at each energy in bins of 0.005 meV, on up to eight randomly shifted k-meshes.", "BoltzTraP2 interpolated the bands from 415 k-points that symmetry leaves distinct, and misses further points near the edges by about 1 meV. As a check, the sums were repeated with those further points in the interpolation, with other random shifts. That changes the given tables of Seebeck coefficients and conductivities by 2% or less, with a coefficient's size taken as at least 86 μV/K and at most 500.", "The undoped values hang on the gap, and the coefficient above all on the assumption that electrons and holes have the same relaxation time. At 600 and 900 K they hold only for a perfect crystal, since a real one's defects can outnumber so few carriers. At 300 K so few carriers cross the gap that they aren't given.", "The highest power factor is sought among the dopings of 10¹⁷ to 10²¹ per cm³ that give the coefficient the carriers' own sign, and leave the Fermi level within 0.5 eV of the gap. At 300, 600 and 900 K it is still rising at one of those limits. At 300 and 600 K its coefficient is under 100 μV/K in size, so the carriers' own conduction of heat would leave a poor thermoelectric.", "The remaining notes are on the crystal's structure and ground state.", "Learned potentials relaxed some other structures of this formula and put them higher, and DFT didn't calculate them, so one may still be lower."]}, "run_times": {"this_property": ["r²SCAN single point, 2 runs (4 atoms): 3 s (75 k-points) and 11 s (256 k-points) on 4 vCPUs (AMD EPYC).", "r²SCAN single point with band energies, 3 runs (4 atoms, 75 k-points): from 5 s (bands at 21 k-points) to 9 s (bands at 98 k-points) on 4 vCPUs (AMD EPYC), summing to 20 s.", "r²SCAN+SOC single point with band energies, 3 runs (4 atoms, 75 k-points): from 7 s (bands at 58 k-points) to 13 s (bands at 162 k-points) on 16 vCPUs (AMD EPYC), summing to 29 s.", "r²SCAN+SOC single point with band energies (4 atoms, 75 k-points, bands at 46 k-points): 13 s on 4 vCPUs (Intel Xeon).", "BoltzTraP2, band interpolation and Boltzmann transport, 2 runs (4 atoms, 5 bands): 20 s (415 irreducible k-points) and 20 s (447 irreducible k-points) on 4 vCPUs (Intel Xeon).", "BoltzTraP2, band interpolation and search for valleys (4 atoms, 5 bands, 415 irreducible k-points): 12 s on 4 vCPUs (Intel Xeon).", "Together these used 14 vCPU-minutes."]}}